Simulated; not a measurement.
{"formula": "Ti2AlC", "space_group": "P6_3/mmc", "property": "the phonon spectrum, its stability, and the vibrational entropy and zero-point energy", "method": {"name": "harmonic phonons, starting from the crystal as relaxed in r²SCAN", "program": "dft", "settings": {"functional": "r2SCAN"}, "run_in": "r²SCAN", "by_quantity": ["standard entropy: r²SCAN, harmonic, at 298 K", "heat capacity: r²SCAN, harmonic, at constant volume, at 298 K", "highest phonon at Γ without LO–TO splitting: r²SCAN, harmonic"], "in_general": "Force constants come from frozen waves, after relaxing the crystal again if the functional is another, and the LO–TO splitting from Born charges. Anharmonicity is left out, so a structure that heat keeps stable can have imaginary modes. Soft modes depend strongly on the cell, and therefore on the functional. Nine in ten simple crystals' entropies lie within 6% of measured ones (76 tests; CRC Handbook; Robie and Hemingway, 1995). The DFT code gives the forces and Born charges. Our own scripts find the force constants and frequencies at the calculated wavevectors. phonopy interpolates between them, and the scripts sum over its modes."}, "notes": ["Harmonic phonons with r²SCAN, by frozen waves at 8 distinct wavevectors, interpolated by phonopy from a superlattice that is at least 12 Å across. The electrons are smeared by 0.15 eV, which weakens any anomaly that comes from the Fermi surface.", "Dispersion: every mode's frequency in cm⁻¹ along three lines from Γ, in the reciprocal axes of the conventional cell, up to the wave that doubles the primitive cell. A point with * is interpolated."], "values": {"has_no_imaginary_phonon_by_r²SCAN": true, "lowest_optical_phonon_at_Γ_(negative_if_imaginary)_by_r²SCAN_in_cm⁻¹": 99, "highest_phonon_at_Γ_without_the_LO_shift_by_r²SCAN_in_cm⁻¹": 650, "lowest_phonon_among_the_waves_that_double_the_cell_(negative_if_imaginary)_by_r²SCAN_in_cm⁻¹": 63, "most_imaginary_phonon_(negative_or_0_if_there_is_none)_by_r²SCAN_in_cm⁻¹": 0, "top_of_the_phonon_spectrum_by_r²SCAN_in_cm⁻¹": 687, "mean_phonon_frequency_by_r²SCAN_in_cm⁻¹": 352, "ratio_of_the_lowest_phonon_gap's_upper_edge_to_its_lower_(1_if_there_is_no_gap)_by_r²SCAN": 1.02, "zero-point_energy_by_r²SCAN_in_meV_per_atom": 65.6, "vibrational_entropy_at_298_K_by_r²SCAN_in_J/(K·mol_of_atoms)": 17.9, "harmonic_heat_capacity_at_298_K_by_r²SCAN_in_J/(K·mol_of_atoms)": 19.4}, "structure": {"cell": {"a": 3.055, "c": 13.717}, "sites": [["Ti", "4f", "1/3", "2/3", 0.5834], ["Al", "2c", "1/3", "2/3", 0.25], ["C", "2a", 0, 0, 0]], "relaxed_in": "r²SCAN", "starting_structure": "a calculated one from the Materials Project"}, "notes_on_the_results": {"notes": ["Stability: no mode is imaginary at the wavevectors that were calculated, and the interpolation finds none between them, though it can miss a weak instability to a uniform strain.", "At Γ the optical modes are at 99 (×2), 152, 152 (×2), 181 (×2), 259, 271 (×2), 271 (×2), 322, 368, 403, 598, 603, 650 (×2) and 650 (×2) cm⁻¹. The whole spectrum's top is 687 cm⁻¹.", "On the zone's boundary, where a wave doubles the cell, the lowest mode at each point is 63 cm⁻¹ at A, 153 cm⁻¹ at M and 155 cm⁻¹ at L. The softest has 74% of its kinetic energy on Ti and 17% on Al, and moves the atoms mostly perpendicular to c.", "Branches, with each element's share of their kinetic energy: 16 from 0 to 345 cm⁻¹ (61% Ti, 36% Al); 2 from 353 to 403 cm⁻¹ (89% Ti, 10% Al); 2 from 570 to 603 cm⁻¹ (91% C); 4 from 649 to 687 cm⁻¹ (94% C). The widest gap between them spans 167 cm⁻¹. The lowest gap runs from 345 to 353 cm⁻¹, and the frequency of its upper edge is 1.02 times that of its lower edge.", "The mean frequency is 352 cm⁻¹. By element it is 288 for Ti, 225 for Al and 609 for C. At 298 K the root-mean-square displacement along one axis, averaged over all directions, is 0.055 Å for Ti, 0.086 Å for Al and 0.061 Å for C.", "The zero-point energy is 65.6 meV per atom, and the vibrational free energy, with it, is 43 meV per atom at 298 K, −39 at 600 K and −203 at 1000 K. At 298 K the entropy is 17.9 and the heat capacity at constant volume 19.4 J/(K·mol of atoms), which is 78% of 3R. These leave out anharmonicity, thermal expansion and the electrons' part.", "Along (ζ, 0, 0), ζ = 0: 0 (×3), 99 (×2), 152, 152 (×2), 181 (×2), 259, 271 (×2), 271 (×2), 322, 368, 403, 598, 603, 650 (×2), 650 (×2); ζ = 1/8*: 82, 84, 123, 131, 133, 156, 158, 186, 195, 199, 269, 273, 274, 274, 286, 326, 364, 397, 599, 602, 649, 649, 652, 652; ζ = 1/4: 139, 140, 159, 160, 190, 196, 209, 225, 233, 252, 277, 278, 281, 297, 310, 338, 356, 380, 594, 595, 655, 655, 655, 656; ζ = 3/8*: 153, 159, 174, 208, 214, 241, 249, 255, 258, 278, 280, 284, 285, 313, 324, 342, 357, 372, 579, 581, 655, 655, 674, 675; ζ = 1/2: 153, 156, 193, 206, 227, 257, 269, 272, 275, 276, 277, 285, 292, 313, 324, 332, 362, 377, 570, 572, 654, 655, 686, 687.", "Along (ζ, ζ, 0), ζ = 0: as above; ζ = 1/6*: 132, 172, 172, 178, 198, 212, 221, 236, 240, 264, 276, 286, 290, 307, 313, 340, 354, 374, 591, 592, 658, 658, 658, 659; ζ = 1/4: 161, 181, 210, 212, 240, 254, 254, 258, 270, 274, 281, 312, 314, 317, 324, 345, 354, 355, 576, 577, 666, 667, 677, 678; ζ = 1/3*: 182 (×2), 220, 221, 261 (×2), 265, 265, 277 (×2), 303 (×2), 318 (×2), 335 (×2), 356, 356, 571, 571, 677 (×2), 679 (×2); ζ = 1/2: 153, 156, 193, 206, 227, 257, 269, 272, 275, 276, 277, 285, 292, 313, 324, 332, 362, 377, 570, 572, 654, 655, 686, 687.", "Along (0, 0, ζ), ζ = 0: as above; ζ = 1/8*: 16 (×2), 26, 96 (×2), 148, 154 (×2), 180 (×2), 262, 271 (×2), 271 (×2), 319, 370, 402, 598, 603, 650 (×2), 650 (×2); ζ = 1/4*: 33 (×2), 51, 88 (×2), 136, 159 (×2), 178 (×2), 270, 271 (×2), 271 (×2), 312, 375, 399, 598, 602, 650 (×2), 650 (×2); ζ = 3/8*: 48 (×2), 75, 77 (×2), 119, 164 (×2), 174 (×2), 271 (×2), 271 (×2), 280, 303, 382, 394, 598, 600, 650 (×2), 650 (×2); ζ = 1/2: 63 (×4), 98 (×2), 170 (×4), 271 (×4), 292 (×2), 388 (×2), 599 (×2), 650 (×4)."]}, "run_times": {"this_calculation": ["r²SCAN single point (8 atoms, 1,024 k-points): 7 s on 4 vCPUs (AMD EPYC).", "r²SCAN single point, 32 runs: from 14 s (8 atoms, 1,024 k-points) to 2.2 min (32 atoms, 256 k-points) on 16 vCPUs, summing to 31 min.", "phonopy, phonon spectrum and thermal properties from given force constants (8 atoms): 1 s on 4 vCPUs (AMD EPYC).", "phonopy, phonon dispersion from given force constants (8 atoms): 2 s on 4 vCPUs (AMD EPYC).", "Together these used 8.3 vCPU-hours."]}}